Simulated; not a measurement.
{"formula": "Mg2MnNbN4", "space_group": "P2/m", "property": "plasma frequency and Fermi velocity", "method": {"name": "r²SCAN", "program": "The DFT code and BoltzTraP2 26.3.1", "known_error": "In our tests on 28 metals, its plasma frequencies missed the measured ones by 13% in the median and were mostly too high, most of all in the magnets Fe and FeSn, at 1.7 and 2.6 times the measured."}, "notes": ["BoltzTraP2 interpolated the bands from 708 irreducible k-points. The sums over the Fermi surface are at 300 K, without spin–orbit coupling. The plasma frequency is Drude's, unscreened. All electrons are taken to have one mean free path λ, which isn't calculated. Correlations that make electrons heavier are left out.", "These are the figures of the magnetic order that is given, and can change much with that order.", "The remaining notes are on the crystal's structure and ground state.", "r²SCAN can give a metal moments that are too large, or that the real one lacks, and can choose the wrong order."], "caution": "The crystal's structure or ground state is in some doubt; see the notes after the results.", "values": {"plasma_frequency_eV": 2.73, "rms_fermi_velocity_1e5_m_per_s": 3.94, "resistivity_times_mean_free_path_1e-16_ohm_m2": 26.7, "lowest_plasma_frequency_eV": 2.01, "highest_plasma_frequency_eV": 3.17, "resistivity_times_mean_free_path_along_best_axis_1e-16_ohm_m2": 20.8, "resistivity_times_mean_free_path_along_worst_axis_1e-16_ohm_m2": 46.2, "spin_polarisation_of_current_percent": 10}, "structure": {"cell": {"a": 5.2, "b": 3.087, "c": 5.283, "beta": 107.89}, "sites": [["Mg", "1a", 0, 0, 0], ["Mg", "1e", 0.5, 0.5, 0], ["Mn", "1f", 0, 0.5, 0.5], ["Nb", "1g", 0.5, 0, 0.5], ["N", "2m", 0.2506, 0, 0.7383], ["N", "2n", 0.2495, 0.5, 0.2703]], "relaxed_in": "r²SCAN", "starting_structure": "a calculated one from the Alexandria database"}, "ground_state": {"method": "r²SCAN", "program": "dft", "energy_above_hull_meV_per_atom": 69, "magnetic_order": "ferromagnetic", "kind_of_order_is_decided_in_this_method": false}, "notes_on_the_results": {"notes": ["The plasma frequency is 3.17 eV along b, 2.89 normal to the bc plane and 2.01 along c, with a root mean square of 2.73.", "The resistivity times λ is 20.8 × 10⁻¹⁶ Ω m² along b, 23.5 normal to the bc plane and 46.2 along c, with a harmonic mean of 26.7.", "The mean plasma frequency is 2.03 eV for the majority spin and 1.84 eV for the minority spin, which add in squares. In these sums the two spins have 0.12 and 0.06 states per eV and atom, with root-mean-square velocities of 3.59 and 4.55 × 10⁵ m/s. With one relaxation time, the current's spin polarisation is 10%, in favour of the majority spin.", "The remaining notes are on the crystal's structure and ground state.", "The magnetic order is undecided, since the lowest states are too close to rank with confidence.", "Without a U, r²SCAN may turn an insulating nitride with moments into a metal: in our tests HSE06 opened a gap of over 0.3 eV in 12 of 40 such metals."]}, "run_times": {"this_property": ["r²SCAN single point with band energies, 3 runs (8 atoms, 1,024 k-points, spin-polarised): from 16 s (bands at 273 k-points) to 22 s (bands at 708 k-points) on 16 vCPUs (AMD EPYC), summing to 58 s.", "BoltzTraP2, band interpolation and Boltzmann transport, 2 runs (8 atoms, 5 bands): 3 s (273 irreducible k-points) and 4 s (708 irreducible k-points) on 4 vCPUs (Intel Xeon).", "Together these used 16 vCPU-minutes."]}}